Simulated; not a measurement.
{"formula": "MnInO3", "space_group": "P6_3/mmc", "property": "thermal expansion", "method": {"name": "harmonic phonons by finite displacements in r²SCAN+U", "program": "Our DFT code for the forces and phonopy 4.13 for the interpolation, with our own scripts for the force constants and sums", "known_error": "In our tests of r²SCAN, 11 of 136 crystals with a measured structure had an imaginary mode, and in 7 crystals whose lowest mode was at 20i to 73i cm⁻¹, VASP's lay within 9 cm⁻¹ of it."}, "notes": ["Its magnetic state has less symmetry than its space group, as has any distortion that comes with it, which can split modes, and where it makes two kinds of one named point, the softer is listed.", "The remaining notes are on the crystal's structure and ground state.", "Another structure of this formula, one from the Materials Project in space group P6_3cm, lies 6 meV per atom below the crystal.", "A real form can lie above another if it is made at high pressure or temperature. DFT can also misrank two forms, as r²SCAN puts rutile above anatase, and hcp Co above bcc.", "In our tests on oxides, the gap in r²SCAN with a U missed measured ones by 0.5 eV on average, and was about as often too wide as too narrow.", "r²SCAN+U can choose the wrong magnetic order, or give one to a crystal that really has none."], "caution": "The crystal's structure or ground state is in some doubt; see the notes after the results.", "values": {"mean_linear_expansion_at_300_K_1e-6_per_K": null}, "structure": {"cell": {"a": 3.403, "c": 11.599}, "sites": [["Mn", "2c", "1/3", "2/3", 0.25], ["In", "2a", 0, 0, 0], ["O", "2b", 0, 0, 0.25], ["O", "4f", "1/3", "2/3", 0.0852]], "relaxed_in": "r²SCAN+U (U = 1.7 eV on Mn)", "starting_structure": "a calculated one from the Materials Project"}, "ground_state": {"method": "r²SCAN+U", "program": "our DFT code", "energy_above_hull_meV_per_atom": 7, "magnetic_order": "antiferromagnetic", "kind_of_order_is_decided_in_this_method": false}, "notes_on_the_results": {"notes": ["No expansion was calculated, since the quasi-harmonic approximation needs every phonon to be real.", "There are imaginary modes at 2 of the 6 wavevectors that were calculated. The lowest calculated mode is 41i cm⁻¹ at M. It has 79% of its kinetic energy on In and 20% on O, and moves the atoms mostly along c. So the crystal would distort at 0 K, unless zero-point motion prevents it. Heat can make such a structure stable, which harmonic phonons can't show. The interpolation between the waves goes down to 83i cm⁻¹, which may be its own error.", "The remaining notes are on the crystal's structure and ground state.", "The magnetic order is undecided, since the states that were compared may fill their orbitals differently.", "In rougher runs, whose k-points may differ, another magnetic order lies only 1.0 meV per Mn below the one that is given, and has a gap in r²SCAN+U that is about 0.4 eV wider.", "In its magnetic order, a distortion strains the crystal by up to 0.6%, which is averaged out in the structure that is given."]}, "run_times": {"this_property": ["Our DFT code, r²SCAN+U single point, 47 runs (spin-polarised): from 23 s (20 atoms, 240 k-points) to 1.8 min (40 atoms, 120 k-points) on 16 vCPUs (AMD EPYC), summing to 52 min.", "Our DFT code, PBEsol+U single point, 5 runs (20 atoms, spin-polarised): from 7 s (24 k-points, light settings) to 19 s (180 k-points) on 4 vCPUs (AMD EPYC), summing to 55 s.", "Our DFT code, PBEsol+U single point (20 atoms, 192 k-points, spin-polarised): 11 s on 16 vCPUs (AMD EPYC).", "Our DFT code, PBEsol+U search for the lowest filling of the orbitals, 2 runs (20 atoms, 18 k-points, spin-polarised, light settings): 5 to 6 s each on 4 vCPUs (AMD EPYC).", "Our DFT code, PBEsol+U relaxation (20 atoms, 80 k-points, spin-polarised, 6 steps): 10 s on 16 vCPUs (AMD EPYC).", "Our DFT code, PBEsol+U single point with band energies, 3 runs (20 atoms, 180 k-points, spin-polarised): from 9 s (bands at 7 k-points) to 17 s (bands at 135 k-points) on 16 vCPUs (AMD EPYC), summing to 37 s.", "Our DFT code, PBEsol+U DFPT permittivity and Born charges with their ground state (20 atoms, 96 k-points, 960-point k-mesh for the field's response in a reduced basis, spin-polarised): 5.6 min on 32 vCPUs (AMD EPYC).", "phonopy, phonon spectrum and thermal properties from given force constants (10 atoms): 3 s on 4 vCPUs (AMD EPYC).", "phonopy, phonon density of states from given force constants (10 atoms): 2 s on 4 vCPUs (AMD EPYC).", "Together these used 17 vCPU-hours."]}}